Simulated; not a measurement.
{"material": "In₀.₄₃₇₅Al₀.₅₆₂₅P/Zn₀.₈₁₂₅Mg₀.₁₈₇₅Se on Zn₀.₈₁₂₅Mg₀.₁₈₇₅Se(110)", "family": "junctions between semiconductors of different families", "design": {"substrate": "Zn0.8125Mg0.1875Se", "face": "110", "first": "In0.4375Al0.5625P", "second": "Zn0.8125Mg0.1875Se"}, "junction": "In₀.₄₃₇₅Al₀.₅₆₂₅P/Zn₀.₈₁₂₅Mg₀.₁₈₇₅Se on Zn₀.₈₁₂₅Mg₀.₁₈₇₅Se(110)", "substrate": "Zn0.8125Mg0.1875Se", "face": "110", "method": "VASP. Each layer is strained to the substrate's lattice and relaxed in r²SCAN+rVV10. Its band edges are HSE06's, plus the shift that spin–orbit coupling gives the valence edge in r²SCAN. A superlattice of the two, relaxed in r²SCAN, lines them up. An alloy's conduction edge is the centre of its lowest unfolded valley. Its valence edge comes from the centre of its cell's three top levels, split again by the standard three-band formula, with its parents' calculated splitting under this strain and the cell's own strength of spin–orbit coupling.", "check_against_measurements": {"summary": "Against 14 measured junctions between families, the barrier for holes missed by 0.38 eV on average and by up to 0.75. Ten have germanium or its tin alloy as one side, six of them from one laboratory, and all ten steps came out too large in size. Only two join a III–V to a II–VI, and both came out about 0.2 eV too small. The other two, with silicon and copper chloride, came out 0.6 eV too small, and silicon-rich layers were left out of these rules after that was seen. Ten were measured on (001), where the offset depends on the interface's make-up, and all were calculated on (110). Barriers for electrons missed by 0.34 on average, their changes were no better than predicting none, and the gaps weren't scored.", "properties": {"barrier for holes": {"bar": "missed, with values 0.38 eV off on average against a bar of 0.34, though its error in a change is 0.17 where predicting no change has 0.49", "least_change_taken_as_resolved": "0.65 eV"}}, "failed": {"barrier for electrons": "an error in a change of 0.34 eV, against a bar of 0.17 and 0.33 for predicting no change"}}, "limits": "The atoms are at rest and the interfaces abrupt. Each layer is taken as coherent and uniform, whether or not it could be grown so. This method's gaps are mostly too small, by up to about 0.3 eV in cubic III–V compounds, 0.5 in cubic II–VI ones and 0.9 in ZnO, so it can close a narrow gap that is really open. Real interfaces between families mix and dope each other, which is left out. Against the centre of the top levels in cells of 256 atoms, in r²SCAN without spin–orbit coupling, an alloy's valence edge was mostly within 0.04 eV, but up to 0.12 too low in alloys of very unlike anions, whose highest, partly localised level lay up to 0.18 above it. The small cell also mixes the valleys, so the conduction edge can lie 0.3 eV above the cell's lowest level, and is then uncertain by about 0.1.", "definition": "A barrier is the step in energy that a carrier meets in passing from the first layer into the second, as the mean of the superlattice's two interfaces. For electrons it is the second layer's conduction edge less the first's, and for holes the first layer's valence edge less the second's.", "barriers_eV": {"HSE06": {"electrons": -0.097, "holes": 0.526}, "HSE06 with spin–orbit coupling": {"electrons": -0.097, "holes": 0.413}}, "alignment_as_calculated": "of type II, with electrons in the second layer and holes in the first, whose edges lie 2.07 eV apart, though its smaller barrier is near enough to zero for the method's error to change the type", "first_layer": {"material": "In0.4375Al0.5625P", "cell": "one special quasirandom structure of 32 atoms", "unstrained_a_by_Vegards_law_A": 5.648, "mean_strain_in_plane_percent": 0.94, "strain_along_growth_axis_percent": -0.79, "mean_tensile_stress_in_plane_GPa": 1.8, "mean_bond_lengths_A": {"Al–P": 2.391, "In–P": 2.543}, "band_gap_eV": {"HSE06": 2.18, "HSE06 with spin–orbit coupling": 2.171}, "HSE06_valleys_above_conduction_edge_eV": {"X": [0.08, 0.08, 0.0], "Δ": [0.19, 0.19, 0.12], "Γ": [0.42], "L": [0.52, 0.52, 0.65, 0.65]}, "splitting_of_top_two_valence_bands_from_its_parents_under_this_strain_eV": 0.087, "small_cells_own_highest_level_above_the_valence_edge_eV": 0.027, "structure_before_relaxing": {"cell_A": [[8.062, 0.0, 0.0], [0.0, 11.402, 0.0], [0.0, 0.0, 7.943]], "symbols": ["In", "P", "In", "P", "Al", "P", "Al", "P", "In", "P", "In", "P", "Al", "P", "In", "P", "In", "P", "Al", "P", "Al", "P", "Al", "P", "Al", "P", "In", "P", "Al", "P", "Al", "P"], "positions_A": [[0.0, 0.0, 0.993], [0.0, 1.425, 2.979], [2.016, 2.85, 2.979], [2.016, 4.276, 0.993], [0.0, 0.0, 4.964], [0.0, 1.425, 6.95], [2.016, 2.85, 6.95], [2.016, 4.276, 4.964], [0.0, 5.701, 0.993], [0.0, 7.126, 2.979], [2.016, 8.552, 2.979], [2.016, 9.977, 0.993], [0.0, 5.701, 4.964], [0.0, 7.126, 6.95], [2.016, 8.552, 6.95], [2.016, 9.977, 4.964], [4.031, 0.0, 0.993], [4.031, 1.425, 2.979], [6.047, 2.85, 2.979], [6.047, 4.276, 0.993], [4.031, 0.0, 4.964], [4.031, 1.425, 6.95], [6.047, 2.85, 6.95], [6.047, 4.276, 4.964], [4.031, 5.701, 0.993], [4.031, 7.126, 2.979], [6.047, 8.552, 2.979], [6.047, 9.977, 0.993], [4.031, 5.701, 4.964], [4.031, 7.126, 6.95], [6.047, 8.552, 6.95], [6.047, 9.977, 4.964]]}, "structure_after_relaxing": {"cell_A": [[8.062, 0.0, 0.0], [0.0, 11.402, 0.0], [0.0, 0.0, 7.925]], "symbols": ["In", "P", "In", "P", "Al", "P", "Al", "P", "In", "P", "In", "P", "Al", "P", "In", "P", "In", "P", "Al", "P", "Al", "P", "Al", "P", "Al", "P", "In", "P", "Al", "P", "Al", "P"], "positions_A": [[-0.037, 0.044, 0.956], [-0.111, 1.46, 3.067], [2.031, 2.867, 3.022], [2.115, 4.257, 0.885], [-0.033, 0.06, 4.987], [-0.001, 1.572, 6.836], [2.031, 2.88, 6.887], [2.014, 4.392, 5.066], [-0.033, 5.635, 0.953], [0.002, 7.016, 3.077], [2.038, 8.516, 3.033], [2.016, 9.983, 0.994], [-0.032, 5.65, 4.985], [-0.109, 7.131, 6.82], [2.036, 8.516, 6.878], [2.021, 10.189, 4.957], [4.067, 0.044, 0.953], [4.144, 1.435, 3.076], [6.031, 2.864, 3.019], [5.947, 4.147, 0.99], [4.059, 0.049, 4.985], [4.031, 1.548, 6.82], [6.031, 2.871, 6.888], [6.046, 4.281, 4.954], [4.065, 5.632, 0.955], [4.033, 6.926, 2.977], [6.027, 8.513, 3.03], [6.045, 9.867, 0.889], [4.061, 5.646, 4.981], [4.145, 7.041, 6.919], [6.031, 8.521, 6.884], [6.035, 10.074, 5.068]]}}, "second_layer": {"material": "Zn0.8125Mg0.1875Se", "cell": "one special quasirandom structure of 32 atoms", "unstrained_a_by_Vegards_law_A": 5.701, "mean_strain_in_plane_percent": 0.0, "strain_along_growth_axis_percent": 0.02, "mean_tensile_stress_in_plane_GPa": 0.0, "mean_bond_lengths_A": {"Mg–Se": 2.539, "Zn–Se": 2.453}, "band_gap_eV": {"HSE06": 2.609, "HSE06 with spin–orbit coupling": 2.487}, "HSE06_valleys_above_conduction_edge_eV": {"Γ": [0.0], "L": [1.26, 1.26, 1.26, 1.26], "X": [1.27, 1.3, 1.28], "Δ": [1.41, 1.43, 1.41]}, "splitting_of_top_two_valence_bands_from_its_parents_under_this_strain_eV": 0.0, "small_cells_own_highest_level_above_the_valence_edge_eV": 0.001, "structure_before_relaxing": {"cell_A": [[8.062, 0.0, 0.0], [0.0, 11.402, 0.0], [0.0, 0.0, 8.062]], "symbols": ["Zn", "Se", "Zn", "Se", "Zn", "Se", "Zn", "Se", "Zn", "Se", "Zn", "Se", "Zn", "Se", "Zn", "Se", "Zn", "Se", "Zn", "Se", "Mg", "Se", "Mg", "Se", "Zn", "Se", "Zn", "Se", "Mg", "Se", "Zn", "Se"], "positions_A": [[0.0, 0.0, 1.008], [0.0, 1.425, 3.023], [2.016, 2.85, 3.023], [2.016, 4.276, 1.008], [0.0, 0.0, 5.039], [0.0, 1.425, 7.055], [2.016, 2.85, 7.055], [2.016, 4.276, 5.039], [0.0, 5.701, 1.008], [0.0, 7.126, 3.023], [2.016, 8.552, 3.023], [2.016, 9.977, 1.008], [0.0, 5.701, 5.039], [0.0, 7.126, 7.055], [2.016, 8.552, 7.055], [2.016, 9.977, 5.039], [4.031, 0.0, 1.008], [4.031, 1.425, 3.023], [6.047, 2.85, 3.023], [6.047, 4.276, 1.008], [4.031, 0.0, 5.039], [4.031, 1.425, 7.055], [6.047, 2.85, 7.055], [6.047, 4.276, 5.039], [4.031, 5.701, 1.008], [4.031, 7.126, 3.023], [6.047, 8.552, 3.023], [6.047, 9.977, 1.008], [4.031, 5.701, 5.039], [4.031, 7.126, 7.055], [6.047, 8.552, 7.055], [6.047, 9.977, 5.039]]}, "structure_after_relaxing": {"cell_A": [[8.062, 0.0, 0.0], [0.0, 11.402, 0.0], [0.0, 0.0, 8.064]], "symbols": ["Zn", "Se", "Zn", "Se", "Zn", "Se", "Zn", "Se", "Zn", "Se", "Zn", "Se", "Zn", "Se", "Zn", "Se", "Zn", "Se", "Zn", "Se", "Mg", "Se", "Mg", "Se", "Zn", "Se", "Zn", "Se", "Mg", "Se", "Zn", "Se"], "positions_A": [[0.015, -0.021, 1.017], [0.001, 1.403, 3.019], [1.988, 2.851, 3.002], [2.007, 4.291, 1.006], [0.021, -0.028, 5.034], [0.045, 1.356, 7.062], [1.983, 2.842, 7.079], [1.965, 4.221, 5.043], [0.014, 5.72, 1.016], [0.007, 7.123, 3.02], [1.989, 8.549, 3.01], [2.007, 9.969, 1.02], [0.02, 5.712, 5.034], [0.001, 7.113, 7.063], [1.992, 8.549, 7.081], [1.969, 9.909, 5.039], [4.013, -0.018, 1.016], [4.034, 1.485, 2.955], [6.076, 2.858, 2.999], [6.048, 4.354, 1.064], [4.028, -0.006, 5.013], [3.966, 1.418, 7.108], [6.052, 2.85, 7.085], [6.108, 4.274, 4.988], [4.011, 5.73, 1.016], [4.026, 7.199, 2.968], [6.073, 8.554, 3.004], [6.053, 9.992, 1.012], [4.027, 5.719, 5.025], [4.031, 7.182, 7.11], [6.071, 8.553, 7.082], [6.107, 9.924, 5.041]]}}, "superlattice_before_relaxing": {"cell_A": [[8.062, 0.0, 0.0], [0.0, 11.402, 0.0], [0.0, 0.0, 31.978]], "symbols": ["In", "P", "In", "P", "Al", "P", "Al", "P", "In", "P", "In", "P", "Al", "P", "In", "P", "In", "P", "Al", "P", "Al", "P", "Al", "P", "Al", "P", "In", "P", "Al", "P", "Al", "P", "In", "P", "In", "P", "Al", "P", "Al", "P", "In", "P", "In", "P", "Al", "P", "In", "P", "In", "P", "Al", "P", "Al", "P", "Al", "P", "Al", "P", "In", "P", "Al", "P", "Al", "P", "Zn", "Se", "Zn", "Se", "Zn", "Se", "Zn", "Se", "Zn", "Se", "Zn", "Se", "Zn", "Se", "Zn", "Se", "Zn", "Se", "Zn", "Se", "Mg", "Se", "Mg", "Se", "Zn", "Se", "Zn", "Se", "Mg", "Se", "Zn", "Se", "Zn", "Se", "Zn", "Se", "Zn", "Se", "Zn", "Se", "Zn", "Se", "Zn", "Se", "Zn", "Se", "Zn", "Se", "Zn", "Se", "Zn", "Se", "Mg", "Se", "Mg", "Se", "Zn", "Se", "Zn", "Se", "Mg", "Se", "Zn", "Se"], "positions_A": [[8.026, 0.044, 0.956], [7.951, 1.46, 3.067], [2.031, 2.867, 3.022], [2.115, 4.257, 0.885], [8.029, 0.06, 4.987], [8.061, 1.572, 6.836], [2.031, 2.88, 6.887], [2.014, 4.392, 5.066], [8.029, 5.635, 0.953], [0.002, 7.016, 3.077], [2.038, 8.516, 3.033], [2.016, 9.983, 0.994], [8.031, 5.65, 4.985], [7.954, 7.131, 6.82], [2.036, 8.516, 6.878], [2.021, 10.189, 4.957], [4.067, 0.044, 0.953], [4.144, 1.435, 3.076], [6.031, 2.864, 3.019], [5.947, 4.147, 0.99], [4.059, 0.049, 4.985], [4.031, 1.548, 6.82], [6.031, 2.871, 6.888], [6.046, 4.281, 4.954], [4.065, 5.632, 0.955], [4.033, 6.926, 2.977], [6.027, 8.513, 3.03], [6.045, 9.867, 0.889], [4.061, 5.646, 4.981], [4.145, 7.041, 6.919], [6.031, 8.521, 6.884], [6.035, 10.074, 5.068], [8.026, 0.044, 8.881], [7.951, 1.46, 10.991], [2.031, 2.867, 10.947], [2.115, 4.257, 8.81], [8.029, 0.06, 12.911], [8.061, 1.572, 14.761], [2.031, 2.88, 14.812], [2.014, 4.392, 12.99], [8.029, 5.635, 8.877], [0.002, 7.016, 11.002], [2.038, 8.516, 10.958], [2.016, 9.983, 8.919], [8.031, 5.65, 12.91], [7.954, 7.131, 14.744], [2.036, 8.516, 14.803], [2.021, 10.189, 12.882], [4.067, 0.044, 8.878], [4.144, 1.435, 11.001], [6.031, 2.864, 10.943], [5.947, 4.147, 8.914], [4.059, 0.049, 12.909], [4.031, 1.548, 14.745], [6.031, 2.871, 14.812], [6.046, 4.281, 12.879], [4.065, 5.632, 8.88], [4.033, 6.926, 10.902], [6.027, 8.513, 10.955], [6.045, 9.867, 8.813], [4.061, 5.646, 12.906], [4.145, 7.041, 14.844], [6.031, 8.521, 14.809], [6.035, 10.074, 12.992], [0.015, 11.381, 16.866], [0.001, 1.403, 18.868], [1.988, 2.851, 18.851], [2.007, 4.291, 16.855], [0.021, 11.374, 20.883], [0.045, 1.356, 22.911], [1.983, 2.842, 22.928], [1.965, 4.221, 20.892], [0.014, 5.72, 16.865], [0.007, 7.123, 18.869], [1.989, 8.549, 18.859], [2.007, 9.969, 16.869], [0.02, 5.712, 20.883], [0.001, 7.113, 22.912], [1.992, 8.549, 22.93], [1.969, 9.909, 20.888], [4.013, 11.384, 16.865], [4.034, 1.485, 18.805], [6.076, 2.858, 18.848], [6.048, 4.354, 16.913], [4.028, 11.396, 20.862], [3.966, 1.418, 22.957], [6.052, 2.85, 22.934], [6.108, 4.274, 20.837], [4.011, 5.73, 16.866], [4.026, 7.199, 18.817], [6.073, 8.554, 18.854], [6.053, 9.992, 16.861], [4.027, 5.719, 20.875], [4.031, 7.182, 22.959], [6.071, 8.553, 22.931], [6.107, 9.924, 20.891], [0.015, 11.381, 24.931], [0.001, 1.403, 26.932], [1.988, 2.851, 26.916], [2.007, 4.291, 24.92], [0.021, 11.374, 28.947], [0.045, 1.356, 30.975], [1.983, 2.842, 30.992], [1.965, 4.221, 28.956], [0.014, 5.72, 24.93], [0.007, 7.123, 26.934], [1.989, 8.549, 26.924], [2.007, 9.969, 24.933], [0.02, 5.712, 28.947], [0.001, 7.113, 30.976], [1.992, 8.549, 30.994], [1.969, 9.909, 28.952], [4.013, 11.384, 24.929], [4.034, 1.485, 26.869], [6.076, 2.858, 26.912], [6.048, 4.354, 24.977], [4.028, 11.396, 28.927], [3.966, 1.418, 31.021], [6.052, 2.85, 30.998], [6.108, 4.274, 28.902], [4.011, 5.73, 24.93], [4.026, 7.199, 26.881], [6.073, 8.554, 26.918], [6.053, 9.992, 24.925], [4.027, 5.719, 28.939], [4.031, 7.182, 31.024], [6.071, 8.553, 30.995], [6.107, 9.924, 28.955]]}, "superlattice_after_relaxing": {"cell_A": [[8.062, 0.0, 0.0], [0.0, 11.402, 0.0], [0.0, 0.0, 31.978]], "symbols": ["In", "P", "In", "P", "Al", "P", "Al", "P", "In", "P", "In", "P", "Al", "P", "In", "P", "In", "P", "Al", "P", "Al", "P", "Al", "P", "Al", "P", "In", "P", "Al", "P", "Al", "P", "In", "P", "In", "P", "Al", "P", "Al", "P", "In", "P", "In", "P", "Al", "P", "In", "P", "In", "P", "Al", "P", "Al", "P", "Al", "P", "Al", "P", "In", "P", "Al", "P", "Al", "P", "Zn", "Se", "Zn", "Se", "Zn", "Se", "Zn", "Se", "Zn", "Se", "Zn", "Se", "Zn", "Se", "Zn", "Se", "Zn", "Se", "Zn", "Se", "Mg", "Se", "Mg", "Se", "Zn", "Se", "Zn", "Se", "Mg", "Se", "Zn", "Se", "Zn", "Se", "Zn", "Se", "Zn", "Se", "Zn", "Se", "Zn", "Se", "Zn", "Se", "Zn", "Se", "Zn", "Se", "Zn", "Se", "Zn", "Se", "Mg", "Se", "Mg", "Se", "Zn", "Se", "Zn", "Se", "Mg", "Se", "Zn", "Se"], "positions_A": [[8.051, -0.039, 1.098], [7.95, 1.5, 3.108], [2.029, 2.904, 3.059], [2.112, 4.277, 0.92], [8.024, 0.103, 5.037], [8.057, 1.604, 6.89], [2.025, 2.912, 6.942], [2.008, 4.419, 5.117], [8.041, 5.607, 1.109], [-0.002, 7.076, 3.154], [2.03, 8.567, 3.051], [2.01, 9.902, 0.915], [8.026, 5.682, 5.048], [7.95, 7.166, 6.88], [2.032, 8.552, 6.91], [2.014, 10.233, 4.986], [4.041, -0.048, 1.093], [4.136, 1.464, 3.122], [6.023, 2.912, 3.08], [5.928, 4.226, 1.115], [4.053, 0.089, 5.042], [4.026, 1.581, 6.88], [6.028, 2.902, 6.951], [6.042, 4.307, 5.028], [4.036, 5.632, 1.123], [4.015, 6.982, 3.076], [6.016, 8.556, 3.074], [6.051, 9.874, 0.912], [4.056, 5.675, 5.052], [4.142, 7.081, 6.972], [6.028, 8.559, 6.935], [6.03, 10.114, 5.118], [8.025, 0.075, 8.934], [7.952, 1.501, 11.038], [2.032, 2.906, 11.004], [2.113, 4.29, 8.863], [8.033, 0.102, 12.958], [8.063, 1.531, 14.854], [2.017, 2.843, 14.837], [2.016, 4.416, 13.067], [8.029, 5.672, 8.941], [0.004, 7.042, 11.074], [2.039, 8.547, 11.0], [2.014, 10.013, 8.959], [8.031, 5.686, 12.994], [7.949, 7.137, 14.86], [2.013, 8.52, 14.786], [2.02, 10.236, 12.92], [4.064, 0.076, 8.938], [4.144, 1.469, 11.061], [6.031, 2.9, 10.984], [5.945, 4.184, 8.965], [4.062, 0.094, 12.981], [4.033, 1.535, 14.857], [6.048, 2.829, 14.787], [6.047, 4.307, 12.919], [4.061, 5.665, 8.919], [4.03, 6.952, 10.929], [6.026, 8.538, 11.008], [6.044, 9.898, 8.868], [4.062, 5.682, 12.932], [4.145, 7.136, 14.799], [6.048, 8.554, 14.822], [6.045, 10.118, 13.033], [-0.012, 11.507, 16.709], [-0.004, 1.373, 18.833], [1.991, 2.81, 18.823], [2.014, 4.28, 16.831], [0.022, 11.329, 20.827], [0.05, 1.322, 22.852], [1.991, 2.809, 22.874], [1.97, 4.199, 20.844], [-0.021, 5.744, 16.724], [0.008, 7.074, 18.801], [1.992, 8.517, 18.819], [2.015, 10.078, 16.928], [0.023, 5.681, 20.821], [0.002, 7.071, 22.858], [1.995, 8.504, 22.896], [1.969, 9.858, 20.855], [4.046, 11.514, 16.71], [4.039, 1.451, 18.783], [6.073, 2.812, 18.803], [6.051, 4.24, 16.794], [4.024, 11.34, 20.822], [3.981, 1.391, 22.895], [6.068, 2.825, 22.862], [6.101, 4.259, 20.766], [4.055, 5.755, 16.682], [4.029, 7.146, 18.723], [6.073, 8.509, 18.809], [6.051, 9.983, 16.819], [4.022, 5.701, 20.81], [4.034, 7.136, 22.914], [6.073, 8.513, 22.879], [6.105, 9.881, 20.836], [0.015, 11.351, 24.874], [0.002, 1.362, 26.881], [1.992, 2.809, 26.864], [2.013, 4.251, 24.868], [0.025, 11.315, 28.884], [0.062, 1.409, 30.855], [2.007, 2.929, 31.0], [1.97, 4.2, 28.881], [0.018, 5.674, 24.873], [0.008, 7.094, 26.861], [1.994, 8.514, 26.868], [2.013, 9.941, 24.883], [0.021, 5.664, 28.856], [-0.003, 7.087, 30.87], [1.997, 8.538, 31.022], [1.975, 9.839, 28.916], [4.018, 11.361, 24.871], [4.035, 1.439, 26.824], [6.073, 2.817, 26.869], [6.053, 4.304, 24.922], [4.024, 11.326, 28.863], [3.971, 1.444, 30.888], [6.053, 2.884, 30.993], [6.101, 4.247, 28.851], [4.019, 5.689, 24.898], [4.03, 7.158, 26.857], [6.073, 8.521, 26.862], [6.053, 9.959, 24.867], [4.024, 5.687, 28.927], [4.042, 7.074, 31.093], [6.07, 8.542, 30.996], [6.102, 9.868, 28.91]]}, "run_times": ["r²SCAN+rVV10 relaxation of a strained layer in VASP, 2 runs (32 atoms): 865 to 1,882 s each on 16 vCPUs (AMD EPYC, Intel Xeon).", "r²SCAN and HSE06 levels of a strained layer in VASP, 2 runs (32 atoms): 1,034 to 2,111 s each on 16 vCPUs (AMD EPYC).", "r²SCAN levels of a strained layer, without and with spin–orbit coupling, in VASP, 2 runs (32 atoms): 516 to 770 s each on 16 vCPUs (AMD EPYC).", "r²SCAN relaxation of the superlattice in VASP (128 atoms): 2,437 s on 60 vCPUs (AMD EPYC)."]}